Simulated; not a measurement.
{"series": "Hyperfine couplings: single H atoms in oxygen vacancies in amorphous In–Ga–Zn oxide (In:Ga:Zn = 1:1:2)", "what_changes": "the site", "about": "These values are gathered from the members' own records, and the series may have further members that aren't given here. A pair of members is compared in the methods that have both. The methods disagree on it if two put it in opposite orders, each by more than any stated margin, and it's otherwise too close to tell if one is within that margin. Signs are counted likewise. A percentage is null where the mean size is within the margin. Agreement between methods doesn't show that they're right.", "quantities": [{"quantity": "the standard deviation of the whole ESR pattern at charge 0 (with one electron trapped on metals), in mT", "methods_and_checks": ["Plane-wave PAW DFT in VASP 6.6.1, with the potentials In_d, Ga_d_GW, Zn, O and H, at 450 eV, in a periodic amorphous cell of about 72 metal atoms, made self-consistent at the one k-point (¼, ¼, ¼). Each run begins with a rough one in PBEsol, which in a charged cell gives a BRMIX warning, as it starts from neutral atoms. Every run is a single point at a structure that r²SCAN relaxed in our DFT code, in a cell that a learned potential had quenched. A defect's structure is a minimum from a search about one site. It needn't be the lowest there, nor its charge the stable one. Its O are matched to the perfect film's by the least movement, which also names any vacant site, and a distance from the defect is from the nearest of that site and its H. r²SCAN and LAK are meta-GGAs, and HSE06 is a screened hybrid. A hyperfine coupling, as ESR or ENDOR sees it, is between the cell's one unpaired electron and a nucleus, with the atoms at rest, scalar relativity and no spin–orbit coupling. It has an isotropic (Fermi contact) part and a dipolar one, and its principal values include both. The core's polarisation is included for O, and left out for the metals. The nuclear g-factors are 5.586 for ¹H, −0.758 for ¹⁷O, 1.231 for ¹¹⁵In, 1.344 for ⁶⁹Ga and 0.350 for ⁶⁷Zn, from PySCF's table. An atom's spin is that within its own sphere, so the atoms' spins add up to less than one, and H's small sphere holds only about 37% of a neutral H atom's. The spread is the share of the atoms over which the spin lies, by the participation ratio of their spins' sizes. The pattern's standard deviation is that in field of all the ESR lines together, resolved splittings included, from the couplings of all the cell's In, Ga and H, taken as those isotopes, over all directions, at a g of 2 and in a much greater field. It isn't one line's width, and where one nucleus gives most of it, ESR may see separate lines. In, Ga and Zn count as bonded to O within 2.65, 2.35 and 2.5 Å, and to H within 2.45, 2.2 and 2.25, and H to O within 1.3. Such a form is almost never the stable one, and many sites have none. In eight small radicals in r²SCAN, each element's largest principal values were on average within 3% of those of PySCF with all electrons. In another, whose spin lies in a p orbital of O, r²SCAN's isotropic part there was 50% too large, and HSE06's 4%. At a Zn with spin in its d shell, the core's term that is left out can exceed the isotropic coupling. In six defects' cells in r²SCAN, four k-points moved the largest isotropic coupling by at most 3%, though in three the gap closed, so a larger cell, which wasn't tried, might not hold the electron so. LAK's and HSE06's values are at r²SCAN's structure, and would differ at their own. No second code has repeated a film. Against the largest principal values at ten nuclei, of interstitial Zn in ZnSe, H in CaF₂, muonium in MgO and the radicals ZnH, GaO and InO, HSE06's median miss was 5%, with eight within 30%, which passes our bars of 15% and three quarters. r²SCAN's was 5%, and LAK's 6%. But the only Ga and In among them, in GaO and InO, were 46 and 68% too small in HSE06, 30 and 44% in r²SCAN, and 10 and 12% in LAK. We found no measured coupling of a vacancy, or in a film."], "members": [{"member": "cell 1, site 132"}, {"member": "cell 1, site 73", "note": "Its form lies over another that a wider search found at its site.", "r²SCAN": 600.1, "LAK": 626.2, "HSE06": 618.4}, {"member": "cell 1, site 73, from a later search"}, {"member": "cell 2, site 115", "note": "Its form is shallow in r²SCAN, and may ionise in a larger cell.", "r²SCAN": 27.0, "LAK": 17.4, "HSE06": 25.3}, {"member": "cell 2, site 126", "note": "Its form lies over another that a wider search found at its site.", "r²SCAN": 391.5, "LAK": 419.1, "HSE06": 414.7}, {"member": "cell 2, site 126, from a later search", "note": "Its form is shallow in r²SCAN, and may ionise in a larger cell.", "r²SCAN": 503.0, "LAK": 543.2, "HSE06": 571.2}, {"member": "cell 2, site 153", "note": "Its form is shallow in r²SCAN, and may ionise in a larger cell.", "r²SCAN": 238.9, "LAK": 235.8, "HSE06": 266.4}, {"member": "cell 3, site 109", "note": "Its form is shallow in r²SCAN, and may ionise in a larger cell. Its form lies over another that a wider search found at its site.", "r²SCAN": 138.3, "LAK": 129.0, "HSE06": 150.0}, {"member": "cell 3, site 120", "note": "Its form is a separate and much higher structure.", "r²SCAN": 166.5, "HSE06": 178.6}, {"member": "cell 3, site 122", "note": "Its form is shallow in r²SCAN, and may ionise in a larger cell. Its form lies over another that a wider search found at its site.", "r²SCAN": 247.5, "LAK": 247.0, "HSE06": 273.6}, {"member": "cell 4, site 107", "note": "Its form is shallow in r²SCAN, and may ionise in a larger cell.", "r²SCAN": 277.8, "LAK": 283.8, "HSE06": 295.5}, {"member": "cell 4, site 136", "note": "Its form lies over another that a wider search found at its site.", "r²SCAN": 552.9, "LAK": 578.8, "HSE06": 581.0}, {"member": "cell 4, site 85", "note": "Its form is shallow in r²SCAN, and may ionise in a larger cell.", "r²SCAN": 24.1, "HSE06": 19.4}, {"member": "cell 5, site 118", "note": "Its form is shallow in r²SCAN, and may ionise in a larger cell. Its form lies over another that a wider search found at its site.", "r²SCAN": 218.0, "LAK": 222.3, "HSE06": 234.3}, {"member": "cell 5, site 159", "note": "Its form is a separate and much higher structure.", "r²SCAN": 47.2, "LAK": 46.9, "HSE06": 47.5}, {"member": "cell 6, site 116", "note": "Its form is shallow in r²SCAN, and may ionise in a larger cell.", "r²SCAN": 591.4, "LAK": 640.2, "HSE06": 663.7}, {"member": "cell 6, site 156", "note": "Its form is shallow in r²SCAN, and may ionise in a larger cell.", "r²SCAN": 412.5, "LAK": 427.5, "HSE06": 449.7}, {"member": "cell 7, site 125", "note": "Its form is shallow in r²SCAN, and may ionise in a larger cell.", "r²SCAN": 339.0, "LAK": 347.9, "HSE06": 371.4}, {"member": "cell 7, site 139", "note": "Its form is a separate and much higher structure.", "r²SCAN": 37.3, "LAK": 37.4, "HSE06": 39.8}, {"member": "cell 8, site 133", "note": "Its form is a separate and much higher structure."}, {"member": "cell 8, site 79"}]}, {"quantity": "⁶⁹Ga's isotropic coupling at the metal with the most spin at charge 0 (with one electron trapped on metals), in MHz", "methods_and_checks": ["Plane-wave PAW DFT in VASP 6.6.1, with the potentials In_d, Ga_d_GW, Zn, O and H, at 450 eV, in a periodic amorphous cell of about 72 metal atoms, made self-consistent at the one k-point (¼, ¼, ¼). Each run begins with a rough one in PBEsol, which in a charged cell gives a BRMIX warning, as it starts from neutral atoms. Every run is a single point at a structure that r²SCAN relaxed in our DFT code, in a cell that a learned potential had quenched. A defect's structure is a minimum from a search about one site. It needn't be the lowest there, nor its charge the stable one. Its O are matched to the perfect film's by the least movement, which also names any vacant site, and a distance from the defect is from the nearest of that site and its H. r²SCAN and LAK are meta-GGAs, and HSE06 is a screened hybrid. A hyperfine coupling, as ESR or ENDOR sees it, is between the cell's one unpaired electron and a nucleus, with the atoms at rest, scalar relativity and no spin–orbit coupling. It has an isotropic (Fermi contact) part and a dipolar one, and its principal values include both. The core's polarisation is included for O, and left out for the metals. The nuclear g-factors are 5.586 for ¹H, −0.758 for ¹⁷O, 1.231 for ¹¹⁵In, 1.344 for ⁶⁹Ga and 0.350 for ⁶⁷Zn, from PySCF's table. An atom's spin is that within its own sphere, so the atoms' spins add up to less than one, and H's small sphere holds only about 37% of a neutral H atom's. The spread is the share of the atoms over which the spin lies, by the participation ratio of their spins' sizes. The pattern's standard deviation is that in field of all the ESR lines together, resolved splittings included, from the couplings of all the cell's In, Ga and H, taken as those isotopes, over all directions, at a g of 2 and in a much greater field. It isn't one line's width, and where one nucleus gives most of it, ESR may see separate lines. In, Ga and Zn count as bonded to O within 2.65, 2.35 and 2.5 Å, and to H within 2.45, 2.2 and 2.25, and H to O within 1.3. Such a form is almost never the stable one, and many sites have none. In eight small radicals in r²SCAN, each element's largest principal values were on average within 3% of those of PySCF with all electrons. In another, whose spin lies in a p orbital of O, r²SCAN's isotropic part there was 50% too large, and HSE06's 4%. At a Zn with spin in its d shell, the core's term that is left out can exceed the isotropic coupling. In six defects' cells in r²SCAN, four k-points moved the largest isotropic coupling by at most 3%, though in three the gap closed, so a larger cell, which wasn't tried, might not hold the electron so. LAK's and HSE06's values are at r²SCAN's structure, and would differ at their own. No second code has repeated a film. Against the largest principal values at ten nuclei, of interstitial Zn in ZnSe, H in CaF₂, muonium in MgO and the radicals ZnH, GaO and InO, HSE06's median miss was 5%, with eight within 30%, which passes our bars of 15% and three quarters. r²SCAN's was 5%, and LAK's 6%. But the only Ga and In among them, in GaO and InO, were 46 and 68% too small in HSE06, 30 and 44% in r²SCAN, and 10 and 12% in LAK. We found no measured coupling of a vacancy, or in a film."], "members": [{"member": "cell 3, site 120, Ga 23 (3 O)", "note": "Its form is a separate and much higher structure.", "r²SCAN": 1196.0, "LAK": 1291.0, "HSE06": 1240.0}, {"member": "cell 5, site 118, Ga 22 (3 O and 1 H)", "note": "Its form is shallow in r²SCAN, and may ionise in a larger cell. Its form lies over another that a wider search found at its site.", "r²SCAN": 3445.0, "LAK": 3771.0, "HSE06": 3760.0}, {"member": "cell 5, site 159, Ga 34 (3 O)", "note": "Its form is a separate and much higher structure.", "r²SCAN": 1064.0, "LAK": 1080.0, "HSE06": 1080.0}, {"member": "cell 7, site 139, Ga 28 (3 O)", "note": "Its form is a separate and much higher structure.", "r²SCAN": 914.0, "LAK": 919.0, "HSE06": 981.0}, {"note": "Its form is a separate and much higher structure."}, {"member": "cell 8, site 79, Ga 31 (3 O)"}]}, {"quantity": "¹H's isotropic coupling at an H that isn't a hydroxyl's at charge 0 (with one electron trapped on metals), in MHz", "methods_and_checks": ["Plane-wave PAW DFT in VASP 6.6.1, with the potentials In_d, Ga_d_GW, Zn, O and H, at 450 eV, in a periodic amorphous cell of about 72 metal atoms, made self-consistent at the one k-point (¼, ¼, ¼). Each run begins with a rough one in PBEsol, which in a charged cell gives a BRMIX warning, as it starts from neutral atoms. Every run is a single point at a structure that r²SCAN relaxed in our DFT code, in a cell that a learned potential had quenched. A defect's structure is a minimum from a search about one site. It needn't be the lowest there, nor its charge the stable one. Its O are matched to the perfect film's by the least movement, which also names any vacant site, and a distance from the defect is from the nearest of that site and its H. r²SCAN and LAK are meta-GGAs, and HSE06 is a screened hybrid. A hyperfine coupling, as ESR or ENDOR sees it, is between the cell's one unpaired electron and a nucleus, with the atoms at rest, scalar relativity and no spin–orbit coupling. It has an isotropic (Fermi contact) part and a dipolar one, and its principal values include both. The core's polarisation is included for O, and left out for the metals. The nuclear g-factors are 5.586 for ¹H, −0.758 for ¹⁷O, 1.231 for ¹¹⁵In, 1.344 for ⁶⁹Ga and 0.350 for ⁶⁷Zn, from PySCF's table. An atom's spin is that within its own sphere, so the atoms' spins add up to less than one, and H's small sphere holds only about 37% of a neutral H atom's. The spread is the share of the atoms over which the spin lies, by the participation ratio of their spins' sizes. The pattern's standard deviation is that in field of all the ESR lines together, resolved splittings included, from the couplings of all the cell's In, Ga and H, taken as those isotopes, over all directions, at a g of 2 and in a much greater field. It isn't one line's width, and where one nucleus gives most of it, ESR may see separate lines. In, Ga and Zn count as bonded to O within 2.65, 2.35 and 2.5 Å, and to H within 2.45, 2.2 and 2.25, and H to O within 1.3. Such a form is almost never the stable one, and many sites have none. In eight small radicals in r²SCAN, each element's largest principal values were on average within 3% of those of PySCF with all electrons. In another, whose spin lies in a p orbital of O, r²SCAN's isotropic part there was 50% too large, and HSE06's 4%. At a Zn with spin in its d shell, the core's term that is left out can exceed the isotropic coupling. In six defects' cells in r²SCAN, four k-points moved the largest isotropic coupling by at most 3%, though in three the gap closed, so a larger cell, which wasn't tried, might not hold the electron so. LAK's and HSE06's values are at r²SCAN's structure, and would differ at their own. No second code has repeated a film. Against the largest principal values at ten nuclei, of interstitial Zn in ZnSe, H in CaF₂, muonium in MgO and the radicals ZnH, GaO and InO, HSE06's median miss was 5%, with eight within 30%, which passes our bars of 15% and three quarters. r²SCAN's was 5%, and LAK's 6%. But the only Ga and In among them, in GaO and InO, were 46 and 68% too small in HSE06, 30 and 44% in r²SCAN, and 10 and 12% in LAK. We found no measured coupling of a vacancy, or in a film."], "members": [{"note": "Its form lies over another that a wider search found at its site.", "r²SCAN": 63.0, "LAK": 64.0, "HSE06": 54.0}, {"note": "Its form is shallow in r²SCAN, and may ionise in a larger cell.", "r²SCAN": 93.0, "LAK": 81.0}, {"note": "Its form lies over another that a wider search found at its site.", "HSE06": 10.0}, {"note": "Its form is shallow in r²SCAN, and may ionise in a larger cell.", "LAK": 57.0, "HSE06": 57.0}, {"note": "Its form is shallow in r²SCAN, and may ionise in a larger cell.", "r²SCAN": 7.0, "LAK": 6.0, "HSE06": 6.0}, {"note": "Its form is shallow in r²SCAN, and may ionise in a larger cell. Its form lies over another that a wider search found at its site.", "r²SCAN": 34.0, "LAK": 27.0, "HSE06": 25.0}, {"note": "Its form is a separate and much higher structure.", "r²SCAN": 39.0, "LAK": 38.0, "HSE06": 35.0}, {"note": "Its form is shallow in r²SCAN, and may ionise in a larger cell. Its form lies over another that a wider search found at its site.", "HSE06": 10.0}, {"note": "Its form is shallow in r²SCAN, and may ionise in a larger cell.", "LAK": 33.0, "HSE06": 25.0}, {"note": "Its form lies over another that a wider search found at its site.", "r²SCAN": 44.0, "LAK": 37.0, "HSE06": 40.0}, {"note": "Its form is shallow in r²SCAN, and may ionise in a larger cell.", "r²SCAN": 17.0, "LAK": 17.0}, {"note": "Its form is shallow in r²SCAN, and may ionise in a larger cell. Its form lies over another that a wider search found at its site.", "r²SCAN": 19.0, "LAK": 1.0, "HSE06": 7.0}, {"note": "Its form is a separate and much higher structure.", "r²SCAN": 5.0, "LAK": 4.0, "HSE06": 3.0}, {"note": "Its form is shallow in r²SCAN, and may ionise in a larger cell.", "r²SCAN": 114.0, "HSE06": 114.0}, {"note": "Its form is shallow in r²SCAN, and may ionise in a larger cell.", "r²SCAN": 5.0, "LAK": 4.0, "HSE06": 3.0}, {"note": "Its form is shallow in r²SCAN, and may ionise in a larger cell.", "r²SCAN": 14.0, "HSE06": 10.0}, {"note": "Its form is a separate and much higher structure.", "r²SCAN": 4.0, "LAK": 4.0, "HSE06": 3.0}, {"note": "Its form is a separate and much higher structure."}, {"r²SCAN": 17.0, "LAK": 18.0}]}, {"quantity": "¹¹⁵In's isotropic coupling at the metal with the most spin at charge 0 (with one electron trapped on metals), in MHz", "methods_and_checks": ["Plane-wave PAW DFT in VASP 6.6.1, with the potentials In_d, Ga_d_GW, Zn, O and H, at 450 eV, in a periodic amorphous cell of about 72 metal atoms, made self-consistent at the one k-point (¼, ¼, ¼). Each run begins with a rough one in PBEsol, which in a charged cell gives a BRMIX warning, as it starts from neutral atoms. Every run is a single point at a structure that r²SCAN relaxed in our DFT code, in a cell that a learned potential had quenched. A defect's structure is a minimum from a search about one site. It needn't be the lowest there, nor its charge the stable one. Its O are matched to the perfect film's by the least movement, which also names any vacant site, and a distance from the defect is from the nearest of that site and its H. r²SCAN and LAK are meta-GGAs, and HSE06 is a screened hybrid. A hyperfine coupling, as ESR or ENDOR sees it, is between the cell's one unpaired electron and a nucleus, with the atoms at rest, scalar relativity and no spin–orbit coupling. It has an isotropic (Fermi contact) part and a dipolar one, and its principal values include both. The core's polarisation is included for O, and left out for the metals. The nuclear g-factors are 5.586 for ¹H, −0.758 for ¹⁷O, 1.231 for ¹¹⁵In, 1.344 for ⁶⁹Ga and 0.350 for ⁶⁷Zn, from PySCF's table. An atom's spin is that within its own sphere, so the atoms' spins add up to less than one, and H's small sphere holds only about 37% of a neutral H atom's. The spread is the share of the atoms over which the spin lies, by the participation ratio of their spins' sizes. The pattern's standard deviation is that in field of all the ESR lines together, resolved splittings included, from the couplings of all the cell's In, Ga and H, taken as those isotopes, over all directions, at a g of 2 and in a much greater field. It isn't one line's width, and where one nucleus gives most of it, ESR may see separate lines. In, Ga and Zn count as bonded to O within 2.65, 2.35 and 2.5 Å, and to H within 2.45, 2.2 and 2.25, and H to O within 1.3. Such a form is almost never the stable one, and many sites have none. In eight small radicals in r²SCAN, each element's largest principal values were on average within 3% of those of PySCF with all electrons. In another, whose spin lies in a p orbital of O, r²SCAN's isotropic part there was 50% too large, and HSE06's 4%. At a Zn with spin in its d shell, the core's term that is left out can exceed the isotropic coupling. In six defects' cells in r²SCAN, four k-points moved the largest isotropic coupling by at most 3%, though in three the gap closed, so a larger cell, which wasn't tried, might not hold the electron so. LAK's and HSE06's values are at r²SCAN's structure, and would differ at their own. No second code has repeated a film. Against the largest principal values at ten nuclei, of interstitial Zn in ZnSe, H in CaF₂, muonium in MgO and the radicals ZnH, GaO and InO, HSE06's median miss was 5%, with eight within 30%, which passes our bars of 15% and three quarters. r²SCAN's was 5%, and LAK's 6%. But the only Ga and In among them, in GaO and InO, were 46 and 68% too small in HSE06, 30 and 44% in r²SCAN, and 10 and 12% in LAK. We found no measured coupling of a vacancy, or in a film."], "members": [{"member": "cell 1, site 73, In 11 (4 O)", "note": "Its form lies over another that a wider search found at its site.", "r²SCAN": 5841.0, "LAK": 6096.0, "HSE06": 6020.0}, {"member": "cell 1, site 73, from a later search, In 11 (4 O)", "r²SCAN": 5795.0, "LAK": 6120.0, "HSE06": 6035.0}, {"member": "cell 2, site 126, In 3 (3 O)", "note": "Its form lies over another that a wider search found at its site.", "r²SCAN": 3805.0, "LAK": 4078.0, "HSE06": 4029.0}, {"member": "cell 2, site 126, from a later search, In 3 (4 O and 1 H)", "note": "Its form is shallow in r²SCAN, and may ionise in a larger cell.", "r²SCAN": 4778.0, "LAK": 5173.0, "HSE06": 5420.0}, {"member": "cell 2, site 153, In 14 (4 O)", "note": "Its form is shallow in r²SCAN, and may ionise in a larger cell.", "r²SCAN": 2321.0, "LAK": 2293.0, "HSE06": 2592.0}, {"member": "cell 3, site 122, In 17 (5 O)", "note": "Its form is shallow in r²SCAN, and may ionise in a larger cell. Its form lies over another that a wider search found at its site.", "r²SCAN": 1971.0, "LAK": 1980.0, "HSE06": 2199.0}, {"note": "Its form is shallow in r²SCAN, and may ionise in a larger cell.", "r²SCAN": 2489.0, "LAK": 2592.0, "HSE06": 2663.0}, {"note": "Its form lies over another that a wider search found at its site.", "r²SCAN": 5385.0, "LAK": 5637.0, "HSE06": 5658.0}, {"r²SCAN": 3788.0, "LAK": 3897.0, "HSE06": 4097.0}, {"member": "cell 6, site 116, In 6 (4 O and 1 H)", "note": "Its form is shallow in r²SCAN, and may ionise in a larger cell.", "r²SCAN": 5757.0, "LAK": 6236.0, "HSE06": 6465.0}, {"member": "cell 6, site 156, In 0 (4 O)", "note": "Its form is shallow in r²SCAN, and may ionise in a larger cell.", "r²SCAN": 4017.0, "LAK": 4163.0, "HSE06": 4380.0}, {"member": "cell 7, site 125, In 2 (4 O)", "note": "Its form is shallow in r²SCAN, and may ionise in a larger cell.", "r²SCAN": 3287.0, "LAK": 3378.0, "HSE06": 3608.0}], "agreement": {"margin": 10.0, "all methods": {"on_each_member's_sign": {"disagree": 0}, "on_each_pair's_order": {"agree": 62, "disagree": 4}}, "LAK against r²SCAN": {"on_each_member's_sign": {"disagree": 0}, "on_each_pair's_order": {"agree": 63, "disagree": 3}, "mean_difference": 201.0, "mean_absolute_difference_as_percent_of_the_mean_size": 5.0, "mean_absolute_difference_in_changes_between_members_as_percent_of_their_mean_size": 10.9}, "HSE06 against r²SCAN": {"on_each_member's_sign": {"disagree": 0}, "on_each_pair's_order": {"agree": 62, "disagree": 4}, "mean_difference": 328.0, "mean_absolute_difference_as_percent_of_the_mean_size": 8.0, "mean_absolute_difference_in_changes_between_members_as_percent_of_their_mean_size": 10.6}}}, {"quantity": "⁶⁷Zn's isotropic coupling at the metal with the most spin at charge 0 (with one electron trapped on metals), in MHz", "methods_and_checks": ["Plane-wave PAW DFT in VASP 6.6.1, with the potentials In_d, Ga_d_GW, Zn, O and H, at 450 eV, in a periodic amorphous cell of about 72 metal atoms, made self-consistent at the one k-point (¼, ¼, ¼). Each run begins with a rough one in PBEsol, which in a charged cell gives a BRMIX warning, as it starts from neutral atoms. Every run is a single point at a structure that r²SCAN relaxed in our DFT code, in a cell that a learned potential had quenched. A defect's structure is a minimum from a search about one site. It needn't be the lowest there, nor its charge the stable one. Its O are matched to the perfect film's by the least movement, which also names any vacant site, and a distance from the defect is from the nearest of that site and its H. r²SCAN and LAK are meta-GGAs, and HSE06 is a screened hybrid. A hyperfine coupling, as ESR or ENDOR sees it, is between the cell's one unpaired electron and a nucleus, with the atoms at rest, scalar relativity and no spin–orbit coupling. It has an isotropic (Fermi contact) part and a dipolar one, and its principal values include both. The core's polarisation is included for O, and left out for the metals. The nuclear g-factors are 5.586 for ¹H, −0.758 for ¹⁷O, 1.231 for ¹¹⁵In, 1.344 for ⁶⁹Ga and 0.350 for ⁶⁷Zn, from PySCF's table. An atom's spin is that within its own sphere, so the atoms' spins add up to less than one, and H's small sphere holds only about 37% of a neutral H atom's. The spread is the share of the atoms over which the spin lies, by the participation ratio of their spins' sizes. The pattern's standard deviation is that in field of all the ESR lines together, resolved splittings included, from the couplings of all the cell's In, Ga and H, taken as those isotopes, over all directions, at a g of 2 and in a much greater field. It isn't one line's width, and where one nucleus gives most of it, ESR may see separate lines. In, Ga and Zn count as bonded to O within 2.65, 2.35 and 2.5 Å, and to H within 2.45, 2.2 and 2.25, and H to O within 1.3. Such a form is almost never the stable one, and many sites have none. In eight small radicals in r²SCAN, each element's largest principal values were on average within 3% of those of PySCF with all electrons. In another, whose spin lies in a p orbital of O, r²SCAN's isotropic part there was 50% too large, and HSE06's 4%. At a Zn with spin in its d shell, the core's term that is left out can exceed the isotropic coupling. In six defects' cells in r²SCAN, four k-points moved the largest isotropic coupling by at most 3%, though in three the gap closed, so a larger cell, which wasn't tried, might not hold the electron so. LAK's and HSE06's values are at r²SCAN's structure, and would differ at their own. No second code has repeated a film. Against the largest principal values at ten nuclei, of interstitial Zn in ZnSe, H in CaF₂, muonium in MgO and the radicals ZnH, GaO and InO, HSE06's median miss was 5%, with eight within 30%, which passes our bars of 15% and three quarters. r²SCAN's was 5%, and LAK's 6%. But the only Ga and In among them, in GaO and InO, were 46 and 68% too small in HSE06, 30 and 44% in r²SCAN, and 10 and 12% in LAK. We found no measured coupling of a vacancy, or in a film."], "members": [{"member": "cell 2, site 115, Zn 42 (3 O)", "note": "Its form is shallow in r²SCAN, and may ionise in a larger cell.", "r²SCAN": 249.0, "LAK": 247.0, "HSE06": 261.0}, {"member": "cell 3, site 109, Zn 40 (3 O)", "note": "Its form is shallow in r²SCAN, and may ionise in a larger cell. Its form lies over another that a wider search found at its site.", "r²SCAN": 183.0, "LAK": 183.0, "HSE06": 181.0}, {"member": "cell 4, site 85, Zn 68 (3 O)", "note": "Its form is shallow in r²SCAN, and may ionise in a larger cell.", "r²SCAN": 424.0, "LAK": 448.0, "HSE06": 450.0}], "agreement": {"margin": 10.0, "all methods": {"on_each_member's_sign": {"agree": 3, "disagree": 0}, "on_each_pair's_order": {"agree": 3, "disagree": 0}}, "LAK against r²SCAN": {"on_each_member's_sign": {"agree": 3, "disagree": 0}, "on_each_pair's_order": {"agree": 3, "disagree": 0}, "mean_difference": 7.33, "mean_absolute_difference_as_percent_of_the_mean_size": 3.0, "mean_absolute_difference_in_changes_between_members_as_percent_of_their_mean_size": 10.8}, "HSE06 against r²SCAN": {"on_each_member's_sign": {"agree": 3, "disagree": 0}, "on_each_pair's_order": {"agree": 3, "disagree": 0}, "mean_absolute_difference_as_percent_of_the_mean_size": 4.7, "mean_absolute_difference_in_changes_between_members_as_percent_of_their_mean_size": 11.6}}}]}